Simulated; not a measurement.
{"formula": "Rb2Pd2NpTe4", "space_group": "C2/m", "property": "relaxed structure and formation energy", "method": {"name": "r²SCAN+rVV10", "program": "dft", "known_error": "On compounds of Pa to Cm in our tests, with or without rVV10, it missed over 50 measured formation enthalpies by 0.07 to 0.08 eV per atom and 147 volumes by 2.2% on average."}, "notes": ["A learned potential took the relaxation's first steps, and DFT finished it. No distortion of lower symmetry was looked for, except any that an order of spins or orbitals brings, so the crystal may be unstable against one.", "The values with spin–orbit coupling rest on a further run, with no atom moved and the spins started along c. All the others leave it out. With Pa to Cm we haven't tested the coupling's effect on the formation energy against measurement, and it can differ much between functionals and between programs.", "The hull is built from a list of measured and predicted phases of these elements, in the same method. Most of those were relaxed by a learned potential and then loosely by DFT, which in a few left the potential's cell as it was.", "In our tests the cohesive energies of 22 transition metals missed by 0.4 eV per atom on average, and a compound carries its elements' errors in proportion.", "In our tests the cohesive energies of Th to Cm missed by up to 1 eV per atom.", "The states at the Fermi level are averaged over about 0.1 eV.", "A label such as Te1 counts that element's sites, in the structure's order.", "The formation energy is relative to bcc Rb, fcc Pd (ferromagnetic in r²SCAN+rVV10, unlike the real metal; the moments lower that metal by about 10 meV per Pd atom), α-Np and trigonal Te.", "Our list of phases has no other structure of this formula, so none was compared.", "A partly filled 5f shell has several states in r²SCAN, and a calculation can end in one that is up to 0.1 eV per atom above the lowest, with another gap and another ranking of the magnetic orders. In our tests, r²SCAN's volumes for metals with moments on uranium, plutonium or americium ran from 6% too small to 15% too large.", "The moments on neptunium are the spins alone, without the orbital moment, which opposes the spin and is usually as large or larger. The real moments on neptunium, and their order, may be quite different, and in many such metals they vanish.", "Neptunium has no stable isotope, so this crystal is radioactive.", "DFT can miss strong correlation in the 5f bands of neptunium, so the real states at the Fermi level may be quite different.", "r²SCAN+rVV10 can give a metal moments that are too large, or that the real one lacks, and can choose the wrong order."], "values": {"formation_energy_eV_per_atom": -0.926, "energy_above_hull_meV_per_atom": 79, "cohesive_energy_eV_per_atom": 3.76, "band_gap_eV": 0.0, "states_at_fermi_level_per_eV_per_atom": 0.46, "unenhanced_sommerfeld_coefficient_mJ_per_K2_per_mol_of_atoms": 1.08, "density_g_per_cm3": 6.65, "volume_Å3_per_atom": 31.4, "magnetic_order": "antiferromagnetic", "kind_of_order_is_decided_in_this_method": true, "net_moment_μB_per_formula_unit": 0.0, "formation_energy_with_spin_orbit_eV_per_atom": -0.912, "band_gap_with_spin_orbit_eV": 0.0, "states_at_fermi_level_with_spin_orbit_per_eV_per_atom": 0.43, "dimensions_of_bonding": 3, "is_polar": false, "nearest_neighbours_Å": {"Pd–Te": 2.67, "Np–Te": 3.06, "Rb–Te": 3.6}, "neighbours": {"Rb": "7 Te at 3.60 to 3.80 Å", "Pd": "4 Te (2 at 2.67, 1 at 2.68 and 1 at 2.77 Å) and 2 Pd at 3.01 Å [PdTe₄ tetrahedron, angles 105 to 112°]", "Np": "6 Te (2 at 3.06 and 4 at 3.08 Å) [NpTe₆ octahedron]", "Te1": "3 Pd (2 at 2.67 and 1 at 2.68 Å), 1 Np at 3.06 Å and 3 Rb (2 at 3.60 and 1 at 3.80 Å)", "Te2": "1 Pd at 2.77 Å, 2 Np at 3.08 Å and 4 Rb (2 at 3.61 and 2 at 3.73 Å)"}, "shortest_distances_of_other_pairs_Å": {"Pd–Np": 3.64}, "lowest_mixture_of_other_formulas": [{"formula": "RbNpTe2", "space_group": "R-3m", "share_of_atoms": 0.444, "formation_energy_eV_per_atom": -1.432, "structure_is_from": "Alexandria"}, {"formula": "Pd3Te2", "space_group": "R32", "share_of_atoms": 0.278, "formation_energy_eV_per_atom": -0.389, "structure_is_from": "OQMD"}, {"formula": "Rb2PdTe2", "space_group": "Immm", "share_of_atoms": 0.278, "formation_energy_eV_per_atom": -0.936, "structure_is_from": "the Materials Project"}], "energy_above_that_mixture_meV_per_atom": 79}, "structure": {"cell": {"a": 15.813, "b": 4.349, "c": 8.655, "beta": 108.26}, "sites": [["Rb", "4i", 0.1336, 0, 0.5626], ["Pd", "4i", 0.3172, 0, 0.0089], ["Np", "2a", 0, 0, 0], ["Te", "4i", 0.2006, 0, 0.177], ["Te", "4i", 0.4841, 0, 0.2413]], "relaxed_in": "r²SCAN+rVV10", "before_relaxation": {"source": "a calculated one from the Alexandria database", "space_group": "C2/m", "cell": {"a": 16.008, "b": 4.417, "c": 8.671, "beta": 108.15}, "sites": [["Rb", "4i", 0.1349, 0, 0.5725], ["Pd", "4i", 0.3193, 0, 0.0122], ["Np", "2a", 0, 0, 0], ["Te", "4i", 0.1963, 0, 0.1711], ["Te", "4i", 0.4871, 0, 0.2357]]}}, "notes_on_the_results": {"notes": ["Through its 4 Te, Pd shares edges with 2 Pd and 2 Np, and corners with 2 Pd (Pd–Te–Pd 109°) and 1 Np. Through its 6 Te, Np shares edges with 4 Pd and 2 Np, and corners with 2 Pd. That count leaves out Rb."]}, "run_times": {"relaxation_and_ground_state": ["The learned potential PET-OMat, first guess at the structure, which DFT may not use (9 atoms): 8 s on 4 vCPUs (AMD EPYC).", "r²SCAN+rVV10 single point (9 atoms, 36 k-points, spin-polarised): 3.7 min on 4 vCPUs (Intel Xeon).", "r²SCAN+rVV10 single point, 8 runs (spin-polarised): from 64 s (9 atoms, 160 k-points, light settings) to 5.5 min (18 atoms, 80 k-points, light settings) on 16 vCPUs, summing to 25 min.", "r²SCAN+rVV10 single point, 3 runs (18 atoms, 225 k-points, spin-polarised): 8.7 to 19 min each on 32 vCPUs (Intel Xeon), summing to 38 min.", "r²SCAN+rVV10 relaxation, 2 runs (9 atoms, spin-polarised): 8.1 min (144 k-points, 9 steps) and 8.6 min (384 k-points, 5 steps) on 16 vCPUs (Intel Xeon).", "r²SCAN+rVV10 relaxation (18 atoms, 80 k-points, spin-polarised, 5 steps): 18 min on 32 vCPUs (Intel Xeon).", "r²SCAN+rVV10 relaxation, with its SCF unconverged (18 atoms, 80 k-points, spin-polarised): 5.5 min on 16 vCPUs (Intel Xeon).", "r²SCAN+rVV10 single point with band energies (18 atoms, 225 k-points, bands at 144 k-points, spin-polarised): 9.1 min on 32 vCPUs (Intel Xeon).", "r²SCAN+rVV10 single point with density of states (18 atoms, 40 k-points, 320-point k-mesh for the density of states, spin-polarised): 7.4 min on 16 vCPUs (Intel Xeon).", "r²SCAN+rVV10+SOC single point with density of states, with its SCF unconverged (18 atoms, 40 k-points, 320-point k-mesh for the density of states): 49 min on 16 vCPUs (Intel Xeon).", "r²SCAN+rVV10+SOC single point with density of states (18 atoms, 40 k-points, 320-point k-mesh for the density of states): 29 min on 32 vCPUs (Intel Xeon).", "Together these used 78 vCPU-hours."]}}